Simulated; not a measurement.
{"material": "Hg₀.₁₈₇₅Mg₀.₈₁₂₅S/AlAs₀.₂₅P₀.₇₅ on Ge(110)", "family": "junctions between semiconductors of different families", "design": {"substrate": "Ge", "face": "110", "first": "Hg0.1875Mg0.8125S", "second": "AlAs0.25P0.75"}, "junction": "Hg₀.₁₈₇₅Mg₀.₈₁₂₅S/AlAs₀.₂₅P₀.₇₅ on Ge(110)", "substrate": "Ge", "face": "110", "method": "VASP. Each layer is strained to the substrate's lattice and relaxed in r²SCAN+rVV10. Its band edges are HSE06's, plus the shift that spin–orbit coupling gives the valence edge in r²SCAN. A superlattice of the two, relaxed in r²SCAN, lines them up. An alloy's conduction edge is the centre of its lowest unfolded valley. Its valence edge comes from the centre of its cell's three top levels, split again by the standard three-band formula, with its parents' calculated splitting under this strain and the cell's own strength of spin–orbit coupling.", "check_against_measurements": {"summary": "Against 14 measured junctions between families, the barrier for holes missed by 0.38 eV on average and by up to 0.75. Ten have germanium or its tin alloy as one side, six of them from one laboratory, and all ten steps came out too large in size. Only two join a III–V to a II–VI, and both came out about 0.2 eV too small. The other two, with silicon and copper chloride, came out 0.6 eV too small, and silicon-rich layers were left out of these rules after that was seen. Ten were measured on (001), where the offset depends on the interface's make-up, and all were calculated on (110). Barriers for electrons missed by 0.34 on average, their changes were no better than predicting none, and the gaps weren't scored.", "properties": {"barrier for holes": {"bar": "missed, with values 0.38 eV off on average against a bar of 0.34, though its error in a change is 0.17 where predicting no change has 0.49", "least_change_taken_as_resolved": "0.65 eV"}}, "failed": {"barrier for electrons": "an error in a change of 0.34 eV, against a bar of 0.17 and 0.33 for predicting no change"}}, "limits": "The atoms are at rest and the interfaces abrupt. Each layer is taken as coherent and uniform, whether or not it could be grown so. This method's gaps are mostly too small, by up to about 0.3 eV in cubic III–V compounds, 0.5 in cubic II–VI ones and 0.9 in ZnO, so it can close a narrow gap that is really open. Real interfaces between families mix and dope each other, which is left out. Against the centre of the top levels in cells of 256 atoms, in r²SCAN without spin–orbit coupling, an alloy's valence edge was mostly within 0.04 eV, but up to 0.12 too low in alloys of very unlike anions, whose highest, partly localised level lay up to 0.18 above it. The small cell also mixes the valleys, so the conduction edge can lie 0.3 eV above the cell's lowest level, and is then uncertain by about 0.1.", "definition": "A barrier is the step in energy that a carrier meets in passing from the first layer into the second, as the mean of the superlattice's two interfaces. For electrons it is the second layer's conduction edge less the first's, and for holes the first layer's valence edge less the second's.", "barriers_eV": {"HSE06": {"electrons": 0.112, "holes": -1.343}, "HSE06 with spin–orbit coupling": {"electrons": 0.112, "holes": -1.331}}, "alignment_as_calculated": "of type II, with electrons in the first layer and holes in the second, whose edges lie 1.87 eV apart, though its smaller barrier is near enough to zero for the method's error to change the type", "first_layer": {"material": "Hg0.1875Mg0.8125S", "cell": "one special quasirandom structure of 32 atoms", "unstrained_a_by_Vegards_law_A": 5.696, "mean_strain_in_plane_percent": -0.81, "strain_along_growth_axis_percent": 0.67, "mean_tensile_stress_in_plane_GPa": -0.7, "mean_bond_lengths_A": {"Hg–S": 2.554, "Mg–S": 2.438}, "band_gap_eV": {"HSE06": 3.229, "HSE06 with spin–orbit coupling": 3.204}, "HSE06_valleys_above_conduction_edge_eV": {"Γ": [0.0], "X": [1.25, 1.25, 1.22], "Δ": [1.43, 1.43, 1.38], "L": [2.04, 2.04, 1.9, 1.9]}, "splitting_of_top_two_valence_bands_from_its_parents_under_this_strain_eV": 0.046, "small_cells_own_highest_level_above_the_valence_edge_eV": 0.173, "structure_before_relaxing": {"cell_A": [[7.99, 0.0, 0.0], [0.0, 11.3, 0.0], [0.0, 0.0, 8.095]], "symbols": ["Hg", "S", "Mg", "S", "Mg", "S", "Mg", "S", "Hg", "S", "Mg", "S", "Mg", "S", "Mg", "S", "Mg", "S", "Mg", "S", "Mg", "S", "Mg", "S", "Hg", "S", "Mg", "S", "Mg", "S", "Mg", "S"], "positions_A": [[0.0, 0.0, 1.012], [0.0, 1.412, 3.035], [1.998, 2.825, 3.035], [1.998, 4.238, 1.012], [0.0, 0.0, 5.059], [0.0, 1.412, 7.083], [1.998, 2.825, 7.083], [1.998, 4.238, 5.059], [0.0, 5.65, 1.012], [0.0, 7.062, 3.035], [1.998, 8.475, 3.035], [1.998, 9.888, 1.012], [0.0, 5.65, 5.059], [0.0, 7.062, 7.083], [1.998, 8.475, 7.083], [1.998, 9.888, 5.059], [3.995, 0.0, 1.012], [3.995, 1.412, 3.035], [5.993, 2.825, 3.035], [5.993, 4.238, 1.012], [3.995, 0.0, 5.059], [3.995, 1.412, 7.083], [5.993, 2.825, 7.083], [5.993, 4.238, 5.059], [3.995, 5.65, 1.012], [3.995, 7.062, 3.035], [5.993, 8.475, 3.035], [5.993, 9.888, 1.012], [3.995, 5.65, 5.059], [3.995, 7.062, 7.083], [5.993, 8.475, 7.083], [5.993, 9.888, 5.059]]}, "structure_after_relaxing": {"cell_A": [[7.99, 0.0, 0.0], [0.0, 11.3, 0.0], [0.0, 0.0, 8.109]], "symbols": ["Hg", "S", "Mg", "S", "Mg", "S", "Mg", "S", "Hg", "S", "Mg", "S", "Mg", "S", "Mg", "S", "Mg", "S", "Mg", "S", "Mg", "S", "Mg", "S", "Hg", "S", "Mg", "S", "Mg", "S", "Mg", "S"], "positions_A": [[-0.0, 0.011, 1.006], [-0.0, 1.444, 3.12], [2.005, 2.814, 3.069], [1.995, 4.105, 1.013], [0.0, -0.026, 5.054], [-0.0, 1.438, 6.999], [2.004, 2.809, 7.067], [2.001, 4.226, 5.069], [0.0, 5.703, 1.015], [0.0, 7.119, 3.133], [2.001, 8.505, 3.067], [2.08, 9.817, 1.016], [0.0, 5.626, 5.07], [-0.0, 7.12, 7.008], [2.0, 8.505, 7.072], [2.008, 9.907, 5.069], [3.995, 0.03, 1.032], [3.995, 1.397, 3.061], [5.985, 2.814, 3.07], [5.995, 4.105, 1.013], [3.995, 0.025, 5.085], [3.995, 1.394, 7.105], [5.986, 2.809, 7.068], [5.99, 4.226, 5.069], [3.995, 5.703, 1.004], [3.996, 7.108, 3.125], [5.99, 8.505, 3.067], [5.91, 9.817, 1.016], [3.995, 5.624, 5.054], [3.995, 7.106, 6.993], [5.989, 8.505, 7.072], [5.983, 9.907, 5.069]]}}, "second_layer": {"material": "AlAs0.25P0.75", "cell": "one special quasirandom structure of 32 atoms", "unstrained_a_by_Vegards_law_A": 5.514, "mean_strain_in_plane_percent": 2.47, "strain_along_growth_axis_percent": -1.36, "mean_tensile_stress_in_plane_GPa": 4.4, "mean_bond_lengths_A": {"Al–As": 2.463, "Al–P": 2.402}, "band_gap_eV": {"HSE06": 1.998, "HSE06 with spin–orbit coupling": 1.984}, "HSE06_valleys_above_conduction_edge_eV": {"X": [0.0, 0.0, 0.03], "Δ": [0.15, 0.16, 0.18], "L": [0.89, 0.89, 1.18, 1.18], "Γ": [1.23]}, "splitting_of_top_two_valence_bands_from_its_parents_under_this_strain_eV": 0.249, "small_cells_own_highest_level_above_the_valence_edge_eV": 0.041, "structure_before_relaxing": {"cell_A": [[7.99, 0.0, 0.0], [0.0, 11.3, 0.0], [0.0, 0.0, 7.685]], "symbols": ["Al", "As", "Al", "As", "Al", "P", "Al", "P", "Al", "P", "Al", "As", "Al", "P", "Al", "As", "Al", "P", "Al", "P", "Al", "P", "Al", "P", "Al", "P", "Al", "P", "Al", "P", "Al", "P"], "positions_A": [[0.0, 0.0, 0.961], [0.0, 1.412, 2.882], [1.998, 2.825, 2.882], [1.998, 4.238, 0.961], [0.0, 0.0, 4.803], [0.0, 1.412, 6.724], [1.998, 2.825, 6.724], [1.998, 4.238, 4.803], [0.0, 5.65, 0.961], [0.0, 7.062, 2.882], [1.998, 8.475, 2.882], [1.998, 9.888, 0.961], [0.0, 5.65, 4.803], [0.0, 7.062, 6.724], [1.998, 8.475, 6.724], [1.998, 9.888, 4.803], [3.995, 0.0, 0.961], [3.995, 1.412, 2.882], [5.993, 2.825, 2.882], [5.993, 4.238, 0.961], [3.995, 0.0, 4.803], [3.995, 1.412, 6.724], [5.993, 2.825, 6.724], [5.993, 4.238, 4.803], [3.995, 5.65, 0.961], [3.995, 7.062, 2.882], [5.993, 8.475, 2.882], [5.993, 9.888, 0.961], [3.995, 5.65, 4.803], [3.995, 7.062, 6.724], [5.993, 8.475, 6.724], [5.993, 9.888, 4.803]]}, "structure_after_relaxing": {"cell_A": [[7.99, 0.0, 0.0], [0.0, 11.3, 0.0], [0.0, 0.0, 7.692]], "symbols": ["Al", "As", "Al", "As", "Al", "P", "Al", "P", "Al", "P", "Al", "As", "Al", "P", "Al", "As", "Al", "P", "Al", "P", "Al", "P", "Al", "P", "Al", "P", "Al", "P", "Al", "P", "Al", "P"], "positions_A": [[-0.044, -0.017, 0.921], [-0.019, 1.441, 2.89], [2.042, 2.815, 2.925], [2.004, 4.265, 0.954], [-0.051, -0.024, 4.847], [-0.022, 1.437, 6.724], [1.999, 2.78, 6.691], [2.005, 4.26, 4.817], [-0.049, 5.662, 0.962], [-0.022, 7.063, 2.893], [1.997, 8.389, 2.884], [2.005, 9.892, 0.956], [-0.009, 5.626, 4.808], [-0.022, 7.063, 6.722], [2.003, 8.382, 6.73], [2.005, 9.892, 4.813], [4.039, 0.02, 0.959], [4.018, 1.437, 2.891], [5.952, 2.868, 2.887], [5.986, 4.262, 0.953], [4.046, 0.012, 4.81], [4.016, 1.438, 6.724], [5.991, 2.831, 6.727], [5.986, 4.263, 4.816], [4.044, 5.67, 0.955], [4.016, 7.064, 2.893], [5.992, 8.47, 2.891], [5.985, 9.888, 0.955], [4.004, 5.634, 4.814], [4.017, 7.065, 6.722], [5.986, 8.462, 6.724], [5.985, 9.889, 4.813]]}}, "superlattice_before_relaxing": {"cell_A": [[7.99, 0.0, 0.0], [0.0, 11.3, 0.0], [0.0, 0.0, 31.603]], "symbols": ["Hg", "S", "Mg", "S", "Mg", "S", "Mg", "S", "Hg", "S", "Mg", "S", "Mg", "S", "Mg", "S", "Mg", "S", "Mg", "S", "Mg", "S", "Mg", "S", "Hg", "S", "Mg", "S", "Mg", "S", "Mg", "S", "Hg", "S", "Mg", "S", "Mg", "S", "Mg", "S", "Hg", "S", "Mg", "S", "Mg", "S", "Mg", "S", "Mg", "S", "Mg", "S", "Mg", "S", "Mg", "S", "Hg", "S", "Mg", "S", "Mg", "S", "Mg", "S", "Al", "As", "Al", "As", "Al", "P", "Al", "P", "Al", "P", "Al", "As", "Al", "P", "Al", "As", "Al", "P", "Al", "P", "Al", "P", "Al", "P", "Al", "P", "Al", "P", "Al", "P", "Al", "P", "Al", "As", "Al", "As", "Al", "P", "Al", "P", "Al", "P", "Al", "As", "Al", "P", "Al", "As", "Al", "P", "Al", "P", "Al", "P", "Al", "P", "Al", "P", "Al", "P", "Al", "P", "Al", "P"], "positions_A": [[7.99, 0.011, 1.006], [7.99, 1.444, 3.12], [2.005, 2.814, 3.069], [1.995, 4.105, 1.013], [0.0, 11.274, 5.054], [7.99, 1.438, 6.999], [2.004, 2.809, 7.067], [2.001, 4.226, 5.069], [0.0, 5.703, 1.015], [0.0, 7.119, 3.133], [2.001, 8.505, 3.067], [2.08, 9.817, 1.016], [0.0, 5.626, 5.07], [7.99, 7.12, 7.008], [2.0, 8.505, 7.072], [2.008, 9.907, 5.069], [3.995, 0.03, 1.032], [3.995, 1.397, 3.061], [5.985, 2.814, 3.07], [5.995, 4.105, 1.013], [3.995, 0.025, 5.085], [3.995, 1.394, 7.105], [5.986, 2.809, 7.068], [5.99, 4.226, 5.069], [3.995, 5.703, 1.004], [3.996, 7.108, 3.125], [5.99, 8.505, 3.067], [5.91, 9.817, 1.016], [3.995, 5.624, 5.054], [3.995, 7.106, 6.993], [5.989, 8.505, 7.072], [5.983, 9.907, 5.069], [7.99, 0.011, 9.115], [7.99, 1.444, 11.23], [2.005, 2.814, 11.179], [1.995, 4.105, 9.122], [0.0, 11.274, 13.164], [7.99, 1.438, 15.108], [2.004, 2.809, 15.177], [2.001, 4.226, 13.178], [0.0, 5.703, 9.124], [0.0, 7.119, 11.243], [2.001, 8.505, 11.177], [2.08, 9.817, 9.125], [0.0, 5.626, 13.179], [7.99, 7.12, 15.117], [2.0, 8.505, 15.182], [2.008, 9.907, 13.179], [3.995, 0.03, 9.142], [3.995, 1.397, 11.171], [5.985, 2.814, 11.179], [5.995, 4.105, 9.122], [3.995, 0.025, 13.194], [3.995, 1.394, 15.215], [5.986, 2.809, 15.177], [5.99, 4.226, 13.179], [3.995, 5.703, 9.113], [3.996, 7.108, 11.235], [5.99, 8.505, 11.177], [5.91, 9.817, 9.125], [3.995, 5.624, 13.164], [3.995, 7.106, 15.102], [5.989, 8.505, 15.181], [5.983, 9.907, 13.179], [7.946, 11.283, 17.14], [7.971, 1.441, 19.109], [2.042, 2.815, 19.144], [2.004, 4.265, 17.173], [7.94, 11.276, 21.066], [7.969, 1.437, 22.943], [1.999, 2.78, 22.91], [2.005, 4.26, 21.035], [7.941, 5.662, 17.181], [7.968, 7.063, 19.112], [1.997, 8.389, 19.103], [2.005, 9.892, 17.175], [7.982, 5.626, 21.027], [7.968, 7.063, 22.941], [2.003, 8.382, 22.949], [2.005, 9.892, 21.032], [4.039, 0.02, 17.178], [4.018, 1.437, 19.11], [5.952, 2.868, 19.106], [5.986, 4.262, 17.172], [4.046, 0.012, 21.029], [4.016, 1.438, 22.943], [5.991, 2.831, 22.946], [5.986, 4.263, 21.035], [4.044, 5.67, 17.174], [4.016, 7.064, 19.112], [5.992, 8.47, 19.11], [5.985, 9.888, 17.174], [4.004, 5.634, 21.033], [4.017, 7.065, 22.941], [5.986, 8.462, 22.943], [5.985, 9.889, 21.032], [7.946, 11.283, 24.832], [7.971, 1.441, 26.8], [2.042, 2.815, 26.836], [2.004, 4.265, 24.864], [7.94, 11.276, 28.758], [7.969, 1.437, 30.635], [1.999, 2.78, 30.602], [2.005, 4.26, 28.727], [7.941, 5.662, 24.872], [7.968, 7.063, 26.804], [1.997, 8.389, 26.795], [2.005, 9.892, 24.867], [7.982, 5.626, 28.718], [7.968, 7.063, 30.633], [2.003, 8.382, 30.641], [2.005, 9.892, 28.724], [4.039, 0.02, 24.87], [4.018, 1.437, 26.801], [5.952, 2.868, 26.797], [5.986, 4.262, 24.864], [4.046, 0.012, 28.721], [4.016, 1.438, 30.635], [5.991, 2.831, 30.638], [5.986, 4.263, 28.726], [4.044, 5.67, 24.866], [4.016, 7.064, 26.803], [5.992, 8.47, 26.802], [5.985, 9.888, 24.866], [4.004, 5.634, 28.725], [4.017, 7.065, 30.633], [5.986, 8.462, 30.635], [5.985, 9.889, 28.724]]}, "superlattice_after_relaxing": {"cell_A": [[7.99, 0.0, 0.0], [0.0, 11.3, 0.0], [0.0, 0.0, 31.603]], "symbols": ["Hg", "S", "Mg", "S", "Mg", "S", "Mg", "S", "Hg", "S", "Mg", "S", "Mg", "S", "Mg", "S", "Mg", "S", "Mg", "S", "Mg", "S", "Mg", "S", "Hg", "S", "Mg", "S", "Mg", "S", "Mg", "S", "Hg", "S", "Mg", "S", "Mg", "S", "Mg", "S", "Hg", "S", "Mg", "S", "Mg", "S", "Mg", "S", "Mg", "S", "Mg", "S", "Mg", "S", "Mg", "S", "Hg", "S", "Mg", "S", "Mg", "S", "Mg", "S", "Al", "As", "Al", "As", "Al", "P", "Al", "P", "Al", "P", "Al", "As", "Al", "P", "Al", "As", "Al", "P", "Al", "P", "Al", "P", "Al", "P", "Al", "P", "Al", "P", "Al", "P", "Al", "P", "Al", "As", "Al", "As", "Al", "P", "Al", "P", "Al", "P", "Al", "As", "Al", "P", "Al", "As", "Al", "P", "Al", "P", "Al", "P", "Al", "P", "Al", "P", "Al", "P", "Al", "P", "Al", "P"], "positions_A": [[7.995, 0.166, 0.832], [7.992, 1.285, 3.168], [2.007, 2.654, 3.066], [1.995, 4.016, 1.017], [-0.0, 11.109, 5.086], [7.99, 1.283, 7.027], [2.016, 2.646, 7.059], [2.007, 4.066, 5.069], [-0.007, 5.744, 0.823], [-0.002, 6.93, 3.151], [1.995, 8.305, 3.091], [2.032, 9.709, 1.047], [-0.001, 5.458, 5.083], [7.99, 6.949, 7.03], [2.003, 8.332, 7.073], [2.004, 9.736, 5.076], [3.994, -0.066, 1.0], [3.995, 1.23, 3.077], [5.984, 2.649, 3.072], [5.996, 4.014, 1.025], [3.996, -0.161, 5.086], [3.997, 1.219, 7.107], [5.976, 2.647, 7.066], [5.984, 4.063, 5.074], [4.003, 5.744, 0.834], [3.998, 6.937, 3.15], [5.997, 8.314, 3.066], [5.956, 9.714, 1.006], [3.998, 5.469, 5.077], [3.997, 6.937, 7.028], [5.988, 8.336, 7.072], [5.987, 9.734, 5.065], [7.989, -0.137, 9.151], [7.992, 1.288, 11.284], [2.016, 2.649, 11.176], [1.999, 3.933, 9.123], [-0.003, 11.122, 13.221], [7.966, 1.285, 15.217], [1.996, 2.722, 15.2], [2.0, 4.074, 13.159], [-0.001, 5.53, 9.15], [0.0, 6.957, 11.279], [2.003, 8.335, 11.156], [2.079, 9.656, 9.121], [-0.004, 5.472, 13.218], [7.966, 6.936, 15.23], [1.999, 8.365, 15.164], [2.0, 9.741, 13.149], [3.997, -0.139, 9.143], [3.995, 1.218, 11.193], [5.975, 2.645, 11.189], [5.992, 3.93, 9.134], [3.998, -0.161, 13.211], [4.018, 1.289, 15.233], [5.993, 2.788, 15.25], [5.99, 4.074, 13.171], [3.997, 5.536, 9.154], [3.994, 6.942, 11.29], [5.987, 8.335, 11.176], [5.912, 9.651, 9.131], [3.999, 5.469, 13.23], [4.018, 6.943, 15.222], [5.99, 8.437, 15.24], [5.99, 9.739, 13.176], [7.95, 11.335, 17.182], [7.972, 1.594, 19.072], [2.041, 2.973, 19.132], [2.005, 4.384, 17.153], [7.94, 11.426, 21.036], [7.969, 1.585, 22.919], [1.999, 2.929, 22.911], [2.004, 4.405, 21.037], [7.947, 5.725, 17.226], [7.97, 7.214, 19.087], [1.997, 8.544, 19.078], [2.007, 10.0, 17.129], [7.982, 5.773, 21.006], [7.969, 7.213, 22.923], [2.003, 8.534, 22.945], [2.004, 10.037, 21.023], [4.033, 0.074, 17.227], [4.015, 1.588, 19.084], [5.95, 3.021, 19.101], [5.983, 4.399, 17.182], [4.044, 0.16, 21.009], [4.015, 1.585, 22.929], [5.99, 2.98, 22.947], [5.985, 4.409, 21.038], [4.036, 5.74, 17.216], [4.014, 7.216, 19.087], [5.991, 8.619, 19.112], [5.982, 10.016, 17.196], [4.002, 5.781, 21.011], [4.016, 7.216, 22.92], [5.986, 8.612, 22.943], [5.984, 10.036, 21.038], [7.947, 11.436, 24.806], [7.97, 1.598, 26.77], [2.044, 2.967, 26.854], [2.004, 4.413, 24.875], [7.944, 11.418, 28.709], [7.985, 1.651, 30.499], [2.043, 2.9, 30.624], [2.01, 4.415, 28.766], [7.942, 5.812, 24.849], [7.967, 7.214, 26.778], [1.997, 8.54, 26.813], [2.005, 10.041, 24.877], [7.987, 5.769, 28.678], [7.986, 7.273, 30.517], [2.004, 8.55, 30.678], [2.012, 10.054, 28.758], [4.039, 0.172, 24.856], [4.019, 1.592, 26.786], [5.95, 3.025, 26.811], [5.985, 4.413, 24.869], [4.043, 0.189, 28.713], [4.002, 1.544, 30.639], [5.949, 2.908, 30.629], [5.981, 4.418, 28.762], [4.042, 5.82, 24.839], [4.018, 7.219, 26.771], [5.992, 8.623, 26.806], [5.985, 10.04, 24.87], [3.999, 5.782, 28.673], [3.999, 7.262, 30.519], [5.985, 8.58, 30.618], [5.979, 10.049, 28.741]]}, "run_times": ["r²SCAN+rVV10 relaxation of a strained layer in VASP, 2 runs (32 atoms): 1,145 to 3,763 s each on 16 vCPUs (AMD EPYC).", "r²SCAN and HSE06 levels of a strained layer in VASP, 2 runs (32 atoms): 656 to 1,424 s each on 16 vCPUs (AMD EPYC).", "r²SCAN levels of a strained layer, without and with spin–orbit coupling, in VASP, 2 runs (32 atoms): 374 to 643 s each on 16 vCPUs (AMD EPYC).", "r²SCAN relaxation of the superlattice in VASP (128 atoms): 1,643 s on 60 vCPUs (AMD EPYC)."]}